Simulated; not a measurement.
{"property": "XPS core-level shifts at a defect", "host": "rock-salt MgO", "formula": "MgO", "space_group": "Fm-3m", "defect": "Ga on a site of Mg next to a vacancy of Mg", "symbol": "Ga_Mg–v_Mg(-1)", "charge": -1, "series": ["Core-level shifts of Ga in rock-salt MgO", "Core-level shifts of the host's atoms around a guest on a site of Mg next to a vacancy of Mg in rock-salt MgO"], "method": "Every value is calculated by DFT, and not measured, in the plane-wave PAW program VASP 6.6.1. The cell has 160 sites, on a lattice from r²SCAN in our DFT code, with one mean-value k-point, a cutoff of 410 eV, a finer grid for the density than usual and the PAW files Ga_d_GW, Mg_GW and O. The start is the lowest state of this charge in an earlier search of many sites, shapes and spins, in r²SCAN and HSE06. Its relaxation is in the meta-GGA r²SCAN, as a closed shell. That state's bonds, charges and core levels are used to choose at most three atoms, within 5.5 Å of the defect. On that structure, r²SCAN, the screened hybrid HSE06 and the GGA PBEsol give each one's binding energy as the difference of two total energies (ΔSCF), without and with a whole core hole. Its electron leaves the cell, the valence electrons relax, and the atoms and the other core electrons are held. The hole has no spin, and there is no spin–orbit coupling. Such an energy holds a constant of the PAW file, so only its shift is given, from a reference in the same supercell. Our own code aligns each cell with the perfect one by its far atoms' core levels, and takes out the potential of a charged defect's images, as Kumagai and Oba's point charges (Phys. Rev. B 89, 195205) in the crystal's calculated static permittivity. Bader charges are from critic2, with the smooth valence density summed in the whole density's basins, so they can differ from all-electron ones. The warm-ups start from neutral atoms' density, which in a charged cell draws a harmless warning from VASP's mixer (BRMIX).", "definitions": "A positive shift is to a higher binding energy. It's that between two peaks of one sample, with one Fermi level, in the limit of few defects. A defect that moves the Fermi level also moves all the peaks together, which isn't counted. A charged defect's own potential is counted, with no screening by free carriers or by a nearby defect of the other sign. The initial-state part is from the Kohn–Sham core level in the ground state, and the screening part is the rest, which is negative where the electrons screen the hole better than at the reference. The final state is the one that an SCF with a closed shell reached, and there are no satellites, widths or intensities. Few atoms lie beside a dilute defect, so a shift doesn't show that its peak could be seen. A small v is a vacancy.", "lab_check": "This method missed its lab check, whose mark was a mean miss of 25%. On 36 shifts of a host's atom with one or two known bonds changed, r²SCAN's mean miss was 0.63 eV, or 56% of the measured shifts' mean size (59% in HSE06 and 52% in PBEsol). Of the 34 that were measured at 0.3 eV or more, it gave 33 the right sign and 1 almost no shift, but it gave the smaller shift of Si–H in silicon the wrong sign. All are lines of O, C, Si, Ge or As, so no metal's line was checked, and none was measured at a lone defect in a bulk crystal. They are of the same bond at a surface, at an interface or in a film, where its strain, screening and charge differ. Our shift was too large in 13 of the 14 where our defect was charged (mostly O–H), and too small in 15 of the 22 where it was neutral. On 6 shifts between two forms of a guest, mostly in heavily doped or implanted samples, r²SCAN's mean miss was 2.55 eV (89%), with every sign right. Most of that miss is from two shifts in SiO₂ between forms of opposite charge, which it made about 2.5 times too large.", "known_error": "In our tests in r²SCAN, a cell about twice as large moved 35 shifts at 16 charged defects by a mean 0.02 eV (1.5% of their mean size) and at most 0.08, and 12 shifts at 6 neutral ones by a mean 0.04 eV (6%) and at most 0.15, at a deep defect in silicon. A cutoff of 600 eV with harder PAW files for the light elements moved 20 shifts by a mean 0.01 eV (0.7%). Like atoms' core levels in the perfect cells differ by up to 0.04 eV, and mostly by under 0.01, so a shift of under 0.1 eV means little. Searching 61 defects again, with three times the random moves, found a lower state at 7 of their 183 stable charges (4%).", "lines": [{"line": "Ga 2p", "atom": "Ga1", "which": "the defect's own Ga", "neighbours_in_r²SCAN": "6 O at 1.96 to 2.14 Å", "Bader_charge_in_r²SCAN_e": 1.9, "against": "the line of Ga_Mg(+1) in the same crystal", "shift_eV": {"r²SCAN": -0.83, "HSE06": -0.81, "PBEsol": -0.81}, "agreement_between_methods": "The three methods agree on the sign. They span 0.02 eV, or 2% of their mean size.", "parts_in_r²SCAN_eV": {"initial_state": -0.83, "screening": 0.0}, "alignment_and_images_included_in_r²SCAN_eV": -0.79, "reference_sites_in_r²SCAN": [{"neighbours": "6 O at 2.03 Å", "Bader_charge_e": 1.91}]}, {"line": "O 1s", "atom": "O3", "which": "the O whose bonds the defect changes most, or one of several such, which is on or near a site of its own, 2.0 Å from the nearest part of the defect", "neighbours_in_r²SCAN": "1 Ga at 1.96 Å and 4 Mg at 2.00 to 2.15 Å", "Bader_charge_in_r²SCAN_e": -1.54, "against": "the line of O in the perfect crystal", "shift_eV": {"r²SCAN": -0.51, "HSE06": -0.48, "PBEsol": -0.5}, "agreement_between_methods": "The three methods agree on the sign. They span 0.03 eV, or 6% of their mean size.", "parts_in_r²SCAN_eV": {"initial_state": -0.34, "screening": -0.17}, "alignment_and_images_included_in_r²SCAN_eV": -0.4, "reference_sites_in_r²SCAN": [{"neighbours": "6 Mg at 2.10 Å", "Bader_charge_e": -1.67}]}, {"line": "O 1s", "atom": "O9", "which": "of the O at and around the defect, the one with the largest initial-state shift, which is on or near a site of its own, 2.2 Å from the nearest part of the defect", "neighbours_in_r²SCAN": "5 Mg at 1.98 to 2.05 Å", "Bader_charge_in_r²SCAN_e": -1.65, "against": "the line of O in the perfect crystal", "shift_eV": {"r²SCAN": -1.14, "HSE06": -1.12, "PBEsol": -1.09}, "agreement_between_methods": "The three methods agree on the sign. They span 0.05 eV, or 4% of their mean size.", "parts_in_r²SCAN_eV": {"initial_state": -1.22, "screening": 0.08}, "alignment_and_images_included_in_r²SCAN_eV": -0.38, "reference_sites_in_r²SCAN": [{"neighbours": "6 Mg at 2.10 Å", "Bader_charge_e": -1.67}]}], "structure_in_r²SCAN": {"shape": "One Ga lies on a 6-fold site of Mg, with 6 O at 1.96 to 2.14 Å. A 6-fold site of Mg is empty, 2.87 Å from the Ga.", "largest_force_eV_per_Å": 0.02, "triplet_above_the_closed_shell_at_this_structure_and_k_point_eV": 5.83, "nearest_and_most_shifted_atoms": {"columns": "atom, x, y and z (Å from the defect's middle), Bader charge (e), and initial-state shift (eV; Ga 2p, Mg 2p and O 1s) from its own site in the perfect crystal, or for one of the defect's own atoms from its reference", "rows": ["Ga1 1.014 1.014 0.000 +1.90 -0.83", "O2 -0.934 1.216 0.000 -1.54 -0.34", "O3 1.216 -0.935 0.001 -1.54 -0.34", "O4 1.088 1.089 2.042 -1.60 +0.28", "O5 1.089 1.089 -2.042 -1.60 +0.28", "O6 3.145 1.103 0.001 -1.61 +0.11", "O7 1.104 3.148 0.000 -1.61 +0.11", "O8 -3.253 -1.010 -0.001 -1.65 -1.22", "O9 -1.009 -3.254 -0.001 -1.65 -1.22", "O10 -1.008 -1.009 2.244 -1.65 -1.20", "O11 -1.007 -1.009 -2.245 -1.65 -1.20", "Mg12 -3.047 -3.048 -0.001 +1.67 -0.52", "Mg13 -3.049 -1.018 2.035 +1.67 -0.53", "Mg14 -3.050 -1.018 -2.037 +1.67 -0.53", "Mg15 -1.017 -3.051 2.036 +1.67 -0.53", "Mg16 -1.017 -3.051 -2.037 +1.67 -0.53", "Mg17 -5.235 -1.016 -0.002 +1.67 -0.65", "Mg18 -1.015 -5.235 0.000 +1.67 -0.65", "Mg19 -1.016 -1.018 -4.225 +1.67 -0.65", "Mg20 -1.018 -1.018 4.225 +1.67 -0.65"]}, "references": {"Ga_Mg(+1)": "One Ga lies on a 6-fold site of Mg, with 6 O at 2.03 Å."}, "primitive_cell_Å": ["2.1019 -2.1019 0.0000", "-2.1019 0.0000 -2.1019", "2.1019 2.1019 0.0000"], "supercell_matrix": [[1, 4, 5], [-1, -2, 3], [3, -2, -1]], "nearest_image_Å": 12.6}, "run_times": ["r²SCAN relaxation in VASP, with core levels and a triplet's single point, 2 runs (159 to 160 atoms): 417 to 457 s each on 16 vCPUs (AMD EPYC, Intel Xeon).", "r²SCAN relaxation of the perfect cell in VASP, with core levels (160 atoms): 172 s on 16 vCPUs (AMD EPYC).", "r²SCAN single point in VASP, and its Bader charges in critic2, 3 runs (159 to 160 atoms): 252 to 327 s each on 16 vCPUs (AMD EPYC, Intel Xeon).", "r²SCAN single points without a core hole and with each, in VASP, from a semilocal warm-up, 3 runs (159 to 160 atoms): 284 to 555 s each on 16 vCPUs (AMD EPYC, Intel Xeon).", "HSE06 single point without a core hole, in VASP, from a semilocal warm-up, 3 runs (159 to 160 atoms): 592 to 808 s each on 16 vCPUs (AMD EPYC, Intel Xeon).", "HSE06 single point with a core hole, in VASP, from a semilocal warm-up, 5 runs (159 to 160 atoms): 479 to 832 s each on 16 vCPUs (AMD EPYC, Intel Xeon).", "PBEsol single points without a core hole and with each, in VASP, from a semilocal warm-up, 3 runs (159 to 160 atoms): 120 to 399 s each on 16 vCPUs (AMD EPYC, Intel Xeon).", "PBEsol single point without a core hole, in VASP, from a semilocal warm-up (160 atoms): 72 s on 16 vCPUs (AMD EPYC)."]}